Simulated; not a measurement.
{"formula": "RaSrLaBiO6", "space_group": "P-1", "property": "relaxed structure and formation energy", "method": {"name": "r²SCAN", "program": "dft", "known_error": "On oxides and halides in our tests, it missed measured formation enthalpies by 0.07 eV per atom and volumes by 1% on average."}, "notes": ["A learned potential took the relaxation's first steps, and DFT finished it. No distortion of lower symmetry was looked for, except any that an order of spins or orbitals brings, so the crystal may be unstable against one.", "The values with spin–orbit coupling rest on a further run, with no atom moved. All the others leave it out. In our tests on four compounds of Pb, formation energies lay 0.12 eV per atom below measured enthalpies on average without the coupling, and 0.03 below with it.", "The hull is built from a list of measured and predicted phases of these elements, in the same method. Most of those were relaxed by a learned potential and then loosely by DFT, which in a few left the potential's cell as it was.", "Without spin–orbit coupling, which lowers free atoms of Tl, Pb, Bi and Po, the cohesive energy is too high.", "A label such as La1 counts that element's sites, in the structure's order.", "Nearly all the compounds of Ra from which the hull is built are copies of like elements' compounds, so a missing competing phase is likelier than usual.", "Radium has no stable isotope, so this crystal is radioactive.", "The gap in r²SCAN is typically 20 to 30% too narrow, by our tests."], "values": {"formation_energy_eV_per_atom": -2.547, "energy_above_hull_meV_per_atom": 25, "cohesive_energy_eV_per_atom": 5.2, "band_gap_eV": 2.58, "gap_is_direct": false, "least_direct_gap_eV": 2.7, "density_g_per_cm3": 7.47, "volume_Å3_per_atom": 16.83, "magnetic_order": "none", "formation_energy_with_spin_orbit_eV_per_atom": -2.5, "band_gap_with_spin_orbit_eV": 2.55, "least_direct_gap_with_spin_orbit_eV": 2.73, "dimensions_of_bonding": 3, "is_polar": false, "nearest_neighbours_Å": {"Bi–O": 2.1, "La–O": 2.35, "Sr–O": 2.58, "Ra–O": 2.77}, "neighbours": {"Ra": "9 O at 2.77 to 3.25 Å [1 more O at 3.45 Å]", "Sr": "8 O (4 at 2.58 to 2.63 and 4 at 2.99 to 3.25 Å) [4 more O at 3.59 to 3.65 Å]", "La1 and La2": "6 O at 2.35 to 2.40 Å [LaO₆ octahedron, angles 84 to 96°]", "Bi1 and Bi2": "6 O at 2.10 to 2.13 Å [BiO₆ octahedron]", "O1": "1 Bi at 2.13 Å, 1 La at 2.40 Å, 1 Sr at 2.58 Å and 2 Ra at 3.08 and 3.25 Å", "O2 and O3": "1 Bi at 2.10 Å, 1 La at 2.35 Å, 2 Ra at 2.77 to 3.09 Å and 1 Sr at 2.99 to 3.04 Å", "O4 and O5": "1 Bi at 2.13 Å, 1 La at 2.40 Å, 2 Sr (1 at 2.61 to 2.63 and 1 at 3.09 to 3.25 Å) and 1 Ra at 2.95 to 3.02 Å", "O6": "1 Bi at 2.11 Å, 1 La at 2.38 Å, 1 Sr at 2.61 Å and 1 Ra at 2.81 Å"}, "shortest_distances_of_other_pairs_Å": {"Sr–Bi": 3.61, "Sr–La": 3.66, "Ra–La": 3.68, "Ra–Bi": 3.7}, "lowest_mixture_of_other_formulas": [{"formula": "Ra2LaBiO6", "space_group": "C2/m", "share_of_atoms": 0.5, "formation_energy_eV_per_atom": -2.55, "structure_is_by_analogy": true}, {"formula": "Sr2LaBiO6", "space_group": "P2_1/c", "share_of_atoms": 0.5, "formation_energy_eV_per_atom": -2.594, "structure_is_from": "the Materials Project"}], "energy_above_that_mixture_meV_per_atom": 25}, "structure": {"cell": {"a": 6.182, "b": 6.211, "c": 8.768, "alpha": 89.62, "beta": 89.52, "gamma": 89.86}, "sites": [["Ra", "2i", 0.0054, 0.5219, 0.2503], ["Sr", "2i", 0.4932, 0.0326, 0.2475], ["La", "1a", 0, 0, 0], ["La", "1h", 0.5, 0.5, 0.5], ["Bi", "1b", 0, 0, 0.5], ["Bi", "1e", 0.5, 0.5, 0], ["O", "2i", 0.0917, -0.0076, 0.7338], ["O", "2i", 0.2051, 0.266, 0.4671], ["O", "2i", 0.2285, 0.2987, 0.0244], ["O", "2i", 0.2697, 0.8013, 0.4453], ["O", "2i", 0.3115, 0.7791, 0.0498], ["O", "2i", 0.4421, 0.552, 0.7654]], "relaxed_in": "r²SCAN", "before_relaxation": {"source": "a guess, made by putting other elements into another crystal's structure, with its cell estimated from like compounds, by learned potentials and a fit to DFT's volumes", "space_group": "P-1", "cell": {"a": 6.163, "b": 6.243, "c": 8.771, "alpha": 89.72, "beta": 89.6, "gamma": 89.97}, "sites": [["Ra", "2i", 0.0051, 0.5281, 0.2497], ["Sr", "2i", 0.4892, 0.0362, 0.2483], ["La", "1a", 0, 0, 0], ["La", "1h", 0.5, 0.5, 0.5], ["Bi", "1b", 0, 0, 0.5], ["Bi", "1e", 0.5, 0.5, 0], ["O", "2i", 0.0978, 0.0059, 0.7343], ["O", "2i", 0.2024, 0.2688, 0.4573], ["O", "2i", 0.2237, 0.3016, 0.0327], ["O", "2i", 0.2721, 0.8018, 0.4452], ["O", "2i", 0.3124, 0.7809, 0.0502], ["O", "2i", 0.4323, 0.5468, 0.7646]]}}, "notes_on_the_results": {"notes": ["Through its 9 O, Ra shares faces with 1 La and 1 Bi, edges with 2 Ra, 3 Sr, 3 La and 3 Bi, and corners with 2 Ra and 5 Sr. Through its 8 O, Sr shares faces with 1 La and 1 Bi, edges with 3 Ra, 2 Sr, 2 La and 2 Bi, and corners with 5 Ra, 1 La and 1 Bi. Through its 6 O, La1 shares faces with 2 Ra, edges with 2 Ra and 4 Sr, and corners with 6 Bi. Through its 6 O, La2 shares faces with 2 Sr, edges with 4 Ra, and corners with 2 Sr and 6 Bi. Through its 6 O, Bi1 shares faces with 2 Ra, edges with 2 Ra and 4 Sr, and corners with 6 La. Through its 6 O, Bi2 shares faces with 2 Sr, edges with 4 Ra, and corners with 2 Sr and 6 La.", "The formation energy is relative to bcc Ra, fcc Sr (ferromagnetic in r²SCAN, unlike the real metal; the moments lower that metal by about 8 meV per Sr atom), double hcp La, rhombohedral Bi and O₂ molecules.", "Another structure of this formula, one built by analogy with a form of BaSrLaBiO₆, in space group P222, lies 3 meV per atom above the crystal, which counts as a tie, and has nearly the same volume.", "The relaxed crystal is itself among the listed phases, one built by analogy with a form of BaSrLaBiO₆.", "No moments survive from a start with parallel spins.", "The band gap is indirect, from the zone-boundary point k = (0, 0.5, 0.5) to the zone-boundary point k = (0.5, 0.5, 0). The least direct gap lies at the zone-boundary point k = (0.5, 0.5, 0). Here k is in the reciprocal axes of the conventional cell."]}, "run_times": {"relaxation_and_ground_state": ["The learned potential PET-MAD, first guess at the structure, which DFT may not use (20 atoms): 16 s on 4 vCPUs (AMD EPYC).", "r²SCAN single point, 2 runs (20 atoms): 34 s (108 k-points) and 39 s (36 k-points, spin-polarised) on 16 vCPUs (Intel Xeon).", "r²SCAN single point (20 atoms, 24 k-points): 31 s on 4 vCPUs (Intel Xeon).", "r²SCAN relaxation (20 atoms, 36 k-points, 7 steps): 84 s on 16 vCPUs (Intel Xeon).", "r²SCAN single point with band energies, 2 runs (20 atoms, 36 k-points): 32 s (bands at 74 k-points) and 37 s (bands at 124 k-points) on 16 vCPUs (Intel Xeon).", "r²SCAN+SOC single point with band energies (20 atoms, 24 k-points, bands at 12 k-points): 2.0 min on 16 vCPUs (Intel Xeon).", "Together these used 95 vCPU-minutes."]}}